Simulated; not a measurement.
{"formula": "BaCaPCl", "space_group": "R3m", "property": "band gap", "method": {"name": "HSE06, without phonons or spin–orbit coupling, but for the values that name the coupling", "program": "dft", "known_error": "In our tests on 150 semiconductors to which it gave 1 to 4 eV, HSE06 missed the measured gap by 0.3 eV on average, and was up to about 1 eV too narrow in ionic ones."}, "notes": ["Coordinates of k are in the reciprocal axes of the conventional cell."], "structure": {"cell": {"a": 4.395, "c": 21.377}, "sites": [["Ba", "3a", 0, 0, 0], ["Ca", "3a", 0, 0, 0.48], ["P", "3a", 0, 0, 0.7502], ["Cl", "3a", 0, 0, 0.2335]], "relaxed_in": "r²SCAN+rVV10", "starting_structure": "a calculated one from the Alexandria database"}, "values": {"band_gap_eV": 2.0, "gap_type": "indirect", "valence_top_at": "Γ", "conduction_bottom_at": "zone-boundary point k = (0, 0.5, 1)", "least_direct_gap_eV": 2.16, "least_direct_gap_at": "zone-boundary point k = (0, 0.5, 1)", "band_gap_with_spin_orbit_eV": 1.98}, "ground_state": {"method": "r²SCAN+rVV10", "program": "dft", "energy_above_hull_meV_per_atom": 44, "band_gap_eV": 1.51, "magnetic_order": "none"}, "notes_on_the_results": {"notes": ["The gap with spin–orbit coupling is HSE06's, less the 0.02 eV that the coupling takes from the gap in r²SCAN on this structure."]}, "run_times": {"this_property": ["HSE06 single point with band energies (4 atoms, 108 k-points, bands at 2 k-points): 14 s on 16 vCPUs (Intel Xeon).", "r²SCAN single point, 2 runs (4 atoms): 5 s (108 k-points) and 9 s (392 k-points) on 4 vCPUs (Intel Xeon).", "r²SCAN single point with band energies, 2 runs (4 atoms, 108 k-points): 6 s (bands at 8 k-points) and 9 s (bands at 68 k-points) on 4 vCPUs (Intel Xeon).", "r²SCAN+SOC single point with band energies (4 atoms, 108 k-points, with a search for the band edges over many further k-points): 11 s on 16 vCPUs (Intel Xeon).", "Together these used 8.6 vCPU-minutes.", "Of these, the runs added for a study of the band edges with spin–orbit coupling (methods run: r²SCAN, r²SCAN+SOC) used 4.9 vCPU-minutes.", "A calculation may also rest on runs that weren't added for it."]}}